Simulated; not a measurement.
{"reaction": "ScMe3 → ScMe2 + Me", "what": "Loss of Me from trimethylscandium as a radical, in the gas", "ligands": {"Me": "methyl"}, "about": "Each species is calculated as one uncharged molecule in vacuum, in its lowest form found, whatever its form in a real solid, liquid or vapour. Molecules are chosen to fill series, and some have never been made.", "series": ["Loss of Me from MMe3 as a radical, in the gas", "Loss of X from ScX3 as a radical, in the gas", "Loss of Me from ScMeZ2 as a radical, in the gas"], "method": {"program": "The DFT code, in Gaussian basis sets, with all electrons and scalar relativity (X2C).", "structures": "Shapes, conformers and spins were searched with the learned potential OrbMol-v2. The lowest few of each spin were then relaxed in PBE0-D3(BJ), which also gave the harmonic vibrations. That used x2c-TZVPPall on C and H, and the energies' basis on other atoms.", "energies": "Single points on those structures, each with a search for lower electronic states, in x2c-TZVPPall (quadruple zeta from K on) with added diffuse functions, and with no counterpoise correction. Open shells are unrestricted, and so is a singlet where that lowers it. Each species has the spin that is lowest in ωB97M-V, which is the main method. ωB97M(2) is a double hybrid. Its second-order term can fail badly for a partly filled d shell, above all in the first row.", "CCSD(T)": "On restricted Hartree–Fock orbitals, in x2c-TZVPPall, plus MP2's change on going to x2c-QZVPPall with added diffuse functions. Hf to Hg instead have cc-pwCVTZ-PP and cc-pwCVQZ-PP, with core potentials. The valence is correlated, with any shells just under it, and the rest is frozen. It isn't extrapolated to a complete basis.", "thermal_terms": "An ideal gas at 1 bar, of rigid rotors with PBE0-D3(BJ)'s unscaled harmonic vibrations. The entropy of modes under about 100 cm⁻¹ is damped by Grimme's formula. Only one conformer counts, so entropies and free energies of floppy molecules are rough. All the methods share these terms, and the spin–orbit shift.", "charges_and_bond_orders": "Intrinsic charges and spin populations come from the DFT code's own form of intrinsic atomic orbitals, and bond orders are Wiberg–Mayer indices in similar orbitals.", "spin_orbit_coupling": "Only degenerate radicals' first-order lowering is counted, from their PBE0 orbitals, or for a free atom from the DFT code's built-in PBE atom."}, "check_against_measurements": "This reaction counts as unchecked, as the check had too few cases like it. On 30 measured transition metals' bond enthalpies (nearly all to F, Cl or methyl, and none of them to Zr or Hf), ωB97M-V is off by a mean of 18 kJ/mol (4.8%), and passes the marks that were set beforehand.", "check_of_the_search": "Of 139 random reactions that were searched again, with 2.5 times the effort and other random starts, 0 of 263 species and 2 of 32 saddles came out over 4 kJ/mol lower. The largest fall in a barrier was 41 kJ/mol (13%). The reaction enthalpies moved by a mean of 0.1 kJ/mol (0.04%). That leaves out 1 whose repeat hadn't ended.", "products_less_reactants": {"enthalpy_at_298_K_kJ_per_mol": {"ωB97M-V": 286.1, "PBE0-D3(BJ)": 272.9, "r²SCAN-D4": 261.5, "ωB97M(2)": 281.5, "CCSD(T)": 293.5}, "agreement": "The 5 values agree on its sign. They span 32 kJ/mol, or 11% of ωB97M-V's.", "its_parts_kJ_per_mol": {"ωB97M-V electronic energy": 294.1, "spin–orbit shift": 0.0, "PBE0-D3(BJ) zero-point energy": -9.7, "heating to 298 K": 1.6}, "PBE0-D3(BJ)_entropy_at_298_K_J_per_mol_K": 123, "ωB97M-V_Gibbs_energy_at_1_bar_kJ_per_mol": {"298 K": 249, "500 K": 222, "700 K": 195}, "D3(BJ)_dispersion's_part_of_PBE0's_value_kJ_per_mol": 5.5}, "the_broken_bond_in_PBE0-D3(BJ)": {"ligand": "Me", "distances_Å": {"Sc–C": 2.185}, "bond_order": 0.78, "relaxed_force_constant_N_per_m": 157, "ligand's_intrinsic_charge_e": -0.5, "ligand's_Bader_charge_e": -0.64, "electronic_energy_to_part_the_unrelaxed_fragments_kJ_per_mol": 325, "their_relaxation_afterwards_kJ_per_mol": {"the rest": -1, "the ligand": -42}}, "ceilings_on_the_rate": {"method": "A rough ceiling, as no path was searched: the equilibrium constant, times the rate at which the two products would rejoin if every collision of hard spheres 5 Å across did so, and at most kT/h. A barrier to rejoining, a change of spin or the need to line up makes the real rate lower, perhaps by powers of ten. It's the forward rate alone, in the high-pressure limit, so a small molecule at a reactor's pressure can be far slower, and a surface far faster. The rates aren't checked against measurements, and an error of 10 kJ/mol changes one 8-fold at 300 °C. The methods share their entropies, whose error can be tenfold too, and isn't in the spread.", "200 °C": {"log10_of_the_rate_per_s": {"ωB97M-V": -14.9, "PBE0-D3(BJ)": -13.4, "r²SCAN-D4": -12.2, "ωB97M(2)": -14.4, "CCSD(T)": -15.7}, "spread_across_methods_in_powers_of_ten": 3.5, "in_ωB97M-V": {"set_by": "the products' parting", "ΔH_kJ_per_mol": 285, "log10_of_the_prefactor_of_exp(−ΔH/RT)_per_s": 16.6}}, "300 °C": {"log10_of_the_rate_per_s": {"ωB97M-V": -9.4, "PBE0-D3(BJ)": -8.2, "r²SCAN-D4": -7.1, "ωB97M(2)": -8.9, "CCSD(T)": -10.0}, "spread_across_methods_in_powers_of_ten": 2.9, "in_ωB97M-V": {"set_by": "the products' parting", "ΔH_kJ_per_mol": 284, "log10_of_the_prefactor_of_exp(−ΔH/RT)_per_s": 16.5}}, "400 °C": {"log10_of_the_rate_per_s": {"ωB97M-V": -5.5, "PBE0-D3(BJ)": -4.4, "r²SCAN-D4": -3.6, "ωB97M(2)": -5.1, "CCSD(T)": -6.1}, "spread_across_methods_in_powers_of_ten": 2.5, "in_ωB97M-V": {"set_by": "the products' parting", "ΔH_kJ_per_mol": 283, "log10_of_the_prefactor_of_exp(−ΔH/RT)_per_s": 16.5}}}, "species": [{"species": "ScMe3", "name": "trimethylscandium", "formula": "C3H9Sc", "spin": "singlet", "starts_relaxed": {"by the learned potential": 16, "by DFT, until clearly higher": 1}, "in_PBE0-D3(BJ)": {"bonds_to_the_centre": [{"ligand": "Me", "count": 3, "distances_Å": {"Sc–C": 2.185}, "bond_order": 0.78, "relaxed_force_constant_N_per_m": 157, "ligand's_intrinsic_charge_e": -0.5}], "angles_degrees": {"C–Sc–C": [118]}, "centre's_charge_e": {"intrinsic": 1.49, "Bader": 1.93}, "dipole_moment_D": 1.62, "highest_filled_level_eV": -6.71, "orbital_gap_eV": 4.94, "zero_point_energy_kJ_per_mol": 261.0, "entropy_at_298_K_J_per_mol_K": 404, "strongest_harmonic_infrared_bands_[cm⁻¹,km/mol]": [[400, 91], [559, 310], [1148, 63], [3066, 67], [3084, 54]], "atoms_Å": "Sc 0.000 0.000 0.000; C 1.663 -1.226 0.710; H 1.302 -2.065 1.320; H 2.376 -0.663 1.323; H 2.235 -1.675 -0.113; C -0.073 2.093 0.621; H 0.455 2.246 1.571; H -1.098 2.460 0.754; H 0.408 2.763 -0.107; C -1.879 -1.005 -0.480; H -2.722 -0.564 0.068; H -1.855 -2.074 -0.237; H -2.137 -0.931 -1.546"}}, {"species": "ScMe2", "name": "dimethylscandium", "formula": "C2H6Sc", "spin": "doublet", "⟨S²⟩_in_ωB97M-V": 0.752, "starts_relaxed": {"by the learned potential": 16, "by DFT, until clearly higher": 1}, "in_PBE0-D3(BJ)": {"bonds_to_the_centre": [{"ligand": "Me", "count": 2, "distances_Å": {"Sc–C": 2.159}, "bond_order": 0.84, "relaxed_force_constant_N_per_m": 163, "ligand's_intrinsic_charge_e": -0.46}], "angles_degrees": {"C–Sc–C": [116]}, "centre's_charge_e": {"intrinsic": 0.92, "Bader": 1.25}, "centre's_intrinsic_spin_population": 1.02, "dipole_moment_D": 1.94, "highest_filled_level_eV": -4.45, "orbital_gap_eV": 2.75, "zero_point_energy_kJ_per_mol": 173.2, "entropy_at_298_K_J_per_mol_K": 333, "strongest_harmonic_infrared_bands_[cm⁻¹,km/mol]": [[506, 96], [530, 61], [1130, 47], [1418, 22], [3095, 13]], "atoms_Å": "Sc 0.000 0.000 0.000; C 1.327 1.673 -0.314; H 1.233 2.063 -1.337; H 1.125 2.501 0.374; H 2.375 1.376 -0.174; C -1.406 0.206 1.625; H -1.311 1.159 2.157; H -1.266 -0.598 2.360; H -2.438 0.135 1.257"}}, {"species": "Me", "name": "methyl radical", "formula": "CH3", "smiles": "[CH3]", "spin": "doublet", "⟨S²⟩_in_ωB97M-V": 0.753}], "run_times": ["search over shapes, conformers and spins, with the learned potential OrbMol-v2, 3 runs (4 to 13 atoms): 14 to 34 s each on 4 vCPUs (AMD EPYC).", "PBE0-D3(BJ) relaxations and vibrations, in the DFT code, 3 runs (4 to 13 atoms): 14 to 121 s each on 4 vCPUs (AMD EPYC, Intel Xeon).", "single points in four functionals, with PBE0's charges and bond orders, in the DFT code, 3 runs (4 to 13 atoms): 15 to 159 s each on 4 vCPUs (AMD EPYC).", "CCSD(T) in a triple-zeta basis, and MP2 in a quadruple-zeta one, in the DFT code (13 atoms): 39 s on 16 vCPUs (AMD EPYC).", "CCSD(T) in a triple-zeta basis, and MP2 in a quadruple-zeta one, in the DFT code (9 atoms): 75 s on 8 vCPUs (AMD EPYC).", "CCSD(T) in a triple-zeta basis, and MP2 in a quadruple-zeta one, in the DFT code (4 atoms): 4 s on 4 vCPUs (AMD EPYC).", "PBE0-D3(BJ) single points of the two unrelaxed fragments, in the DFT code (9 atoms): 14 s on 4 vCPUs (AMD EPYC)."]}